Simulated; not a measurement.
{"formula": "Li7NbO6", "space_group": "R3", "property": "point defect", "of": {"defect": "interstitial Li"}, "method": {"name": "HSE06 supercell at one k-point, with the atoms held where r²SCAN left them after a search in PBEsol, and corrected for its size", "program": "VASP 6.6.1, with our DFT code for the band gap and the permittivities, and pydefect 0.10.1 for the correction"}, "notes": ["Charges from +1 to −1 were calculated, in a supercell of 84 atoms whose images lie 9.7 Å apart. There, at one mean-value k-point, away from Γ, VASP relaxed six defect structures with PBEsol, and then, with r²SCAN, the best at each charge that the defect held. A relaxation stops, often at its first step in the second functional, once it is predicted to gain under 4 meV more in the first or 8 meV in the second, and that gain is counted. One that runs out of steps may have up to 50 meV left. The size correction (after Kumagai and Oba) uses a static permittivity of 12.5 to 15.8 by axis.", "Only its likeliest places were calculated, so a lower one may have been missed. Only the nearest neighbours are listed, so longer bonds may be left out.", "In such a compound of Nb, HSE06's gap may be too wide as well as too narrow, and the levels' depths err with it.", "The remaining notes are on the crystal's structure and ground state.", "In a wide-gap oxide of Ti, V, Nb, Ta, Mo or W, the gap in r²SCAN is typically 0 to 15% below the measured edge of absorption, by our tests."], "caution": "Some of these results are doubtful; see the notes after them.", "values": {"host_band_gap_eV": 5.36, "stable_charges": [1, 0], "further_charges_may_be_stable": true, "transition_levels": [{"charges": "+1/0", "above_valence_band_eV": 4.41, "below_conduction_band_eV": 0.96}]}, "structure": {"cell": {"a": 5.516, "c": 14.576}, "sites": [["Li", "3a", 0, 0, 0], ["Li", "9b", 0.0065, 0.3886, 0.4619], ["Li", "9b", 0.0151, 0.7278, 0.5645], ["Nb", "3a", 0, 0, 0.3477], ["O", "9b", 0.0486, 0.6771, 0.095], ["O", "9b", 0.0549, 0.3531, 0.932]], "relaxed_in": "r²SCAN", "starting_structure": "a calculated one from the Materials Project"}, "ground_state": {"method": "r²SCAN", "program": "our DFT code", "energy_above_hull_meV_per_atom": 39, "magnetic_order": "none"}, "notes_on_the_results": {"notes": ["The perfect crystal gains by a distortion that a defect or a carrier set off in another calculation, so it is probably unstable at 0 K, and these numbers are for the undistorted form.", "VASP then ran HSE06 on two of the defect's structures and on the perfect cell, with the atoms held. Those are the states that were stable in r²SCAN or might become so, and the hybrid hasn't tested any other charge. The valence-band top is the perfect cell's highest level, moved by r²SCAN's step from its k-point to the true top, and the gap of 5.4 eV is HSE06's by our DFT code.", "As the Fermi level rises through the gap, the defect's charge goes from +1 to 0. (+1/0) lies 4.41 eV above the valence-band top and 0.96 eV below the conduction-band bottom. No negative state was found to be stable in the gap (but no starting structure put a second electron into the first one's distortion).", "Counting from the valence-band top, the study from r²SCAN's energies, in the same gap, has (+1/0) at 4.03 eV. That study's energy at a charge of 0 isn't plain r²SCAN's, whose self-interaction tends to spread a carrier. The trapped electron's energy is taken from its orbital, as calculated in the same structure without that carrier.", "At a charge of +1, it has 6 O at 2.11 to 2.40 Å and 6 Li at 2.43 to 2.55 Å. At a charge of 0, with one unpaired electron and 89% of the atoms' spin on one Nb, it has 5 O at 2.02 to 2.40 Å and 2 Li at 2.35 to 2.44 Å.", "With self-interaction taken out, the study in r²SCAN traps an electron 1.33 eV from the conduction-band bottom, at a charge of 0. Methods can differ by half an eV or more on such a carrier, even on one structure."], "on_the_method": {"known_error": "This sort of defect wasn't checked systematically, but donors' levels deeper than 0.1 eV were 0.3 eV from measured ones on average, and anion vacancies' 0.5 eV."}}, "run_times": {"this_property": ["Our DFT code, r²SCAN single point (14 atoms, 4×4×4 k-mesh): 5 s on 4 vCPUs (Intel Xeon Platinum 8124M).", "Our DFT code, HSE06 single point with band energies (14 atoms, 50 k-points, bands at 4 k-points): 50 s on 16 vCPUs (Intel Xeon).", "Our DFT code, r²SCAN single point with band energies (14 atoms, 196 k-points, bands at 4 k-points): 6 s on 4 vCPUs (AMD EPYC 9R45).", "Our DFT code, r²SCAN DFPT Γ-point phonons, permittivity and Born charges with their ground state (14 atoms, 4×4×4 k-mesh, further k-points of its own for the field's response): 20 s on 16 vCPUs (AMD EPYC).", "pydefect, finite-size charge corrections, 11 runs: 2 to 3 s each on 4 vCPUs, summing to 24 s.", "Its runs, timed or not, include those on the perfect crystal, and the semilocal search for the defect's structures."]}}